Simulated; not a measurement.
{"formula": "SrNbF6", "space_group": "R-3m", "property": "refractive index and optical absorption", "method": {"name": "r²SCAN by independent particles, moved to HSE06's gap, without excitons, local fields, phonons or spin–orbit coupling", "program": "dft", "known_error": "We have no test on magnets, and in our tests on 54 other crystals with direct gaps over 1.2 eV, it missed the refractive index measured below the gap by 3% on average."}, "notes": ["The onsets share the error of HSE06's gap. In our one test on a magnet of a 4d or 5d metal HSE06's gap was about 2 eV wider than the measured one, and in 44 magnetic insulators of 3d metals it missed by 0.7 eV on average.", "Coordinates of k are in the reciprocal axes of the conventional cell.", "The remaining notes are on the crystal's structure and ground state.", "r²SCAN can choose the wrong magnetic order, or give one to a crystal that really has none."], "caution": "Some of these results are doubtful; see the notes after them.", "values": {"refractive_index_at_long_wavelengths": 1.4, "electronic_permittivity": 1.95, "refractive_index_at_589_nm": 1.43, "refractive_index_at_589_nm_by_polarisation": {"across c": 1.43, "along c": 1.42}, "birefringence_at_long_wavelengths": 0.008, "birefringence_at_589_nm": 0.015, "abbe_number": null, "onset_of_direct_absorption_at_1_per_μm_eV": 2.38, "onset_above_band_gap_eV": 0.1, "onset_of_direct_absorption_at_10_per_μm_eV": 7.24, "direct_absorption_at_589_nm_per_μm": 0, "efficiency_of_an_ideal_solar_cell_0.5_μm_thick_by_direct_absorption_percent": 2.5}, "structure": {"cell": {"a": 6.337, "c": 14.621}, "sites": [["Sr", "3a", 0, 0, 0], ["Nb", "3b", 0, 0, 0.5], ["F", "18h", 0.1524, 0.8476, 0.5728]], "relaxed_in": "r²SCAN", "starting_structure": "a calculated one from the Open Quantum Materials Database"}, "ground_state": {"method": "r²SCAN", "program": "dft", "energy_above_hull_meV_per_atom": 62, "magnetic_order": "ferromagnetic", "kind_of_order_is_decided_in_this_method": false}, "notes_on_the_results": {"notes": ["Every transition is moved up by 1.54 eV, which makes the least direct gap 2.38 eV, as in HSE06. The band gap in HSE06 is 2.27 eV, and without phonons nothing is absorbed between the two.", "The transition across r²SCAN's least direct gap, at the zone-boundary point k = (0, 0.5, 1), is forbidden or nearly so: its Kane energy 2|p|²/m is under 0.01 eV. No transition at that point up to 3.0 eV higher has a mean Kane energy of 1 eV.", "Up to 9 eV, the mean ε₂, smoothed by 0.1 eV, has peaks of 0.22 at 7.3 eV and 2.4 at 8.7 eV.", "The mean index doesn't rise from 656 nm to 486, where it is 1.42 and 1.34, so it has no Abbe number.", "Sunlight (AM1.5G) offers 9.4 mA/cm² above the band gap of 2.27 eV, of which a film 500 nm thick on a mirror, with no reflection at its front, absorbs 1.4 by direct transitions. With only the radiative loss of a perfect absorber with that gap, a film's efficiency would be 2.5%. That is as uncertain as the absorption near the edge.", "The shift exceeds the gap that it corrects, so the strength of the absorption near the edge is uncertain. Where that absorption is strong, the index is uncertain too, even at long wavelengths. In a magnet one shift for all transitions is crude, and those within an ion's own shell, which colour many such crystals, are missing.", "The remaining notes are on the crystal's structure and ground state.", "The crystal's relaxation began in space group Fm-3m with 8 atoms in the primitive cell, and didn't keep that symmetry.", "The magnetic order is undecided, since the lowest states are too close to rank with confidence.", "The gap depends on the order: in r²SCAN and on the same k-points, another state, with opposed spins and no net moment, has a gap that is 0.07 eV wider.", "Without a U, the gap in r²SCAN of a compound with moments on an open d shell can be several times too narrow."]}, "run_times": {"this_property": ["HSE06 single point with band energies (8 atoms, 50 k-points, bands at 3 k-points, spin-polarised): 20 s on 16 vCPUs (AMD EPYC).", "r²SCAN single point with independent-particle optics (8 atoms, 6×6×6 k-mesh, 76 bands, k·p interpolation between the k-points, spin-polarised): 46 s on 4 vCPUs (AMD EPYC).", "r²SCAN single point with independent-particle optics (8 atoms, 6×6×6 k-mesh, 1 k-point for the optics, 22 empty bands, spin-polarised): 26 s on 4 vCPUs (AMD EPYC).", "Together these used 10 vCPU-minutes."]}}